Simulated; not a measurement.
{"formula": "NbSbO5", "space_group": "C2/c", "property": "elastic stiffness", "method": {"name": "r²SCAN, from the stresses under strains of about 1% with the atoms relaxed, at 0 K", "program": "dft", "known_error": "In our tests of r²SCAN on semiconductors and insulators without moments, the bulk modulus was typically 6% from the measured one (167 crystals), and the shear modulus 4%, mostly too high (57)."}, "notes": ["The constants are the independent ones, in Voigt's notation, with x along a and y in the plane of a and b.", "The first three moduli are a polycrystal's, as Hill's means of Reuss's and Voigt's bounds, and they give the sound speeds and the Debye temperature. The hydrostatic bulk modulus is a single crystal's, in the limit of zero pressure. The minimum conductivity is Cahill's estimate of what vibrations alone would carry in the same solid fully disordered, at high temperature, and isn't the crystal's.", "An elastically stable crystal can still have unstable vibrations.", "The values leave out spin–orbit coupling.", "The remaining notes are on the crystal's structure and ground state.", "The gap in r²SCAN is typically 20 to 30% too narrow, by our tests."], "caution": "Some of these results are doubtful; see the notes after them.", "structure": {"cell": {"a": 8.438, "b": 6.194, "c": 7.24, "beta": 115.18}, "sites": [["Nb", "4e", 0, 0.4706, 0.25], ["Sb", "4a", 0, 0, 0], ["O", "4e", 0, 0.1238, 0.25], ["O", "8f", 0.0139, 0.3111, 0.9551], ["O", "8f", 0.2472, 0.4673, 0.3657]], "relaxed_in": "r²SCAN", "starting_structure": "a calculated one from the Alexandria database"}, "values": {"bulk_modulus_GPa": 203, "shear_modulus_GPa": 101, "young_modulus_GPa": 259, "poisson_ratio": 0.29, "elastically_stable": true, "elastic_constants_GPa": {"C11": 515, "C12": 60.9, "C13": 131, "C22": 411, "C23": 127, "C33": 307, "C44": 60.2, "C55": 163, "C66": 66.3, "C15": 165, "C25": -42.0, "C35": -8.5, "C46": 3.5}, "density_g_per_cm3": 5.72, "hydrostatic_bulk_modulus_GPa": 198, "bulk_modulus_bounds_GPa": [198, 208], "shear_modulus_bounds_GPa": [82.7, 119], "universal_anisotropy_index": 2.2, "bulk_over_shear_modulus": 2.02, "young_moduli_along_x_y_z_GPa": [279, 342, 232], "linear_compressibilities_along_x_y_z_per_TPa": [1.67, 1.47, 1.9], "longitudinal_sound_speed_km_per_s": 7.68, "transverse_sound_speed_km_per_s": 4.2, "mean_sound_speed_km_per_s": 4.68, "debye_temperature_K": 605, "minimum_lattice_thermal_conductivity_W_per_m_K": 1.7}, "ground_state": {"method": "r²SCAN", "program": "dft", "energy_above_hull_meV_per_atom": 23, "magnetic_order": "none"}, "notes_on_the_results": {"notes": ["The crystal is so anisotropic that its polycrystal's shear modulus, and what follows from that, is only a rough guide.", "The remaining notes are on the crystal's structure and ground state.", "The crystal lies 23 meV per atom above another structure of this formula, one from our own calculations in space group P-1."]}, "run_times": {"this_property": ["r²SCAN relaxation in a fixed cell for the elastic constants, 5 runs (14 atoms, 128 k-points): from 14 s (2 steps) to 38 s (6 steps) on 4 vCPUs (Intel Xeon), summing to 2.4 min.", "r²SCAN relaxation in a fixed cell for the elastic constants, 3 runs (14 atoms, 128 k-points): from 4 s to 4 s (both of those: 7 steps) on one H100 GPU, summing to 11 s.", "r²SCAN relaxation in a fixed cell for the elastic constants (14 atoms, 128 k-points, 7 steps): 73 s on 16 vCPUs (Intel Xeon).", "Together these used 29 vCPU-minutes and 11 s of an H100."]}}